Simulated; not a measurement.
{"material": "amorphous Al₅₁Si₃₉K₁₀ oxide", "family": "silicate glasses and oxynitrides", "design": {"base": "Al", "second": "K", "second_percent": 10, "third": "Si", "third_percent": 39, "fourth": null, "fourth_percent": 0, "nitrogen": 0}, "nominal_atomic_percent": {"Al": 19.65, "K": 3.85, "O": 61.46, "Si": 15.03}, "method": "One cell of this glass, which learned potentials quenched from the melt and DFT then relaxed. One cell's values scatter about the glass's. Springs kept the hot anions from pairing. So fast a quench leaves more disorder than a real glass has, and the composition may really crystallise or unmix. VASP then calculated the cells in r²SCAN+rVV10 at one k-point, without spin. A cell counts as relaxed if no force is over 0.15 eV/Å. A learned potential proposes how the ions follow a strain or a field, and directions in which it slides are pinned. That can leave one cell's modulus a fifth too high. The moduli are Voigt's averages, an upper bound. Neighbours are counted within 1.32 times the cation's usual distance to its three nearest anions, and their means are over the cations. The mean bond length averages each kind of bond's median. The formation energy is from the elements' crystals and molecules, whose runs had their own cutoff and k-meshes, with no correction. The electrons' responses are plain r²SCAN's. The spectrum is of independent electrons on a finer mesh, with the empty bands raised by HSE06's shift. Tauc's line is fitted where α is 30,000 to 200,000 per cm, and no gap is given where it ends well below the cells' lowest transitions. The index is at 633 nm, from ε∞ in a finite field, with that spectrum's dispersion.", "check_against_measurements": {"summary": "Against measurements on dense films and bulk glasses of oxides and oxynitrides, this method's mean error, and its root-mean-square error in a change, were: density 1% low and 5% (45 cases); Young's modulus 18% low and 21% (29 cases); index 1% high and 3% (34 cases); dielectric constant κ 3% low and 37% (76 cases); Tauc gap 13% low and 23% (31 cases, and 1 with no value). Over amorphous materials of all sorts, they were 1% high and 2% for 50 bond lengths, and 1% high and 13% for 53 coordination numbers. No formation energy or thermal conductivity was compared.", "properties": {"density": {"bar": "met", "least_change_taken_as_resolved": "12%"}, "Young's modulus": {"bar": "missed, with an error in a change of 21% (23% among films), against a bar of 11% and 64% for predicting no change", "least_change_taken_as_resolved": "26%"}, "refractive index": {"bar": "missed, with an error in a change of 4.1% among films, against a bar of 3.5% and 19% for predicting no change", "least_change_taken_as_resolved": "7%"}, "dielectric constant κ": {"bar": "missed, with an error in a change of 37% (45% among films), against a bar of 15% and 90% for predicting no change", "least_change_taken_as_resolved": "45%"}, "Tauc gap": {"bar": "missed, with an error in a change of 23%, against a bar of 9% and 39% for predicting no change", "least_change_taken_as_resolved": "26%"}, "mean bond length": {"bar": "missed, with an error in a change of 2.7% among films, against a bar of 2% and 22% for predicting no change", "least_change_taken_as_resolved": "4%"}, "mean coordination number": {"bar": "missed, with an error in a change of 13% (15% among films), against a bar of 10% and 69% for predicting no change", "least_change_taken_as_resolved": "17%"}}}, "atoms_in_the_cell": {"Al": 20, "K": 4, "O": 62, "Si": 15}, "density_g_per_cm3": 2.415, "youngs_modulus_gpa": 70.155, "mean_coordination": 4.462, "mean_bond_length_angstrom": 1.953, "formation_energy_ev_per_atom": -3.041, "static_dielectric_constant": 6.057, "refractive_index": 1.515, "tauc_gap_ev": 5.983, "bulk_modulus_gpa": 49.584, "shear_modulus_gpa": 27.747, "electronic_dielectric_constant": 2.267, "hse06_gap_between_levels_at_gamma_ev": 5.687, "failures": [], "structure_from_the_learned_potential": {"cubic_cell_side_angstrom": 11.341, "positions_angstrom": {"Al": [[1.093, 4.987, 9.077], [0.656, 10.966, 8.678], [5.561, 10.871, 0.206], [4.208, 4.133, 10.373], [4.35, 4.577, 2.382], [2.782, 7.665, 9.614], [3.627, 5.279, 7.556], [1.95, 2.168, 7.97], [10.13, 2.234, 7.981], [7.294, 8.429, 1.369], [5.52, 1.487, 3.019], [5.614, 5.341, 5.538], [5.489, 6.992, 2.972], [1.637, 3.955, 6.018], [5.364, 2.562, 8.643], [7.912, 11.224, 3.764], [6.906, 9.325, 5.511], [10.952, 7.146, 4.127], [0.554, 9.613, 10.97], [6.168, 2.517, 0.547]], "K": [[2.021, 1.131, 3.366], [8.926, 3.383, 4.83], [10.11, 6.154, 0.282], [2.871, 7.727, 5.178]], "O": [[9.39, 1.391, 6.635], [8.782, 6.238, 7.432], [2.661, 2.388, 6.297], [10.452, 10.435, 5.88], [1.486, 11.019, 10.273], [2.516, 5.393, 6.221], [0.753, 3.652, 4.541], [7.954, 8.017, 5.711], [10.705, 10.061, 9.609], [1.06, 3.973, 10.501], [3.914, 11.201, 11.145], [5.397, 9.004, 6.3], [2.592, 5.955, 8.992], [8.771, 10.494, 7.96], [3.235, 4.209, 0.528], [1.239, 3.758, 7.788], [10.367, 8.452, 7.595], [4.923, 6.437, 6.896], [9.335, 10.696, 2.963], [0.392, 1.275, 8.107], [2.111, 1.818, 0.403], [0.851, 3.737, 1.808], [10.973, 5.861, 8.92], [7.03, 2.962, 8.722], [5.054, 5.592, 3.894], [5.368, 5.4, 10.411], [1.149, 9.945, 7.367], [9.977, 3.882, 7.409], [4.541, 1.982, 4.46], [11.269, 9.964, 1.178], [4.805, 3.971, 6.195], [5.868, 9.573, 1.43], [6.61, 9.909, 3.831], [4.053, 3.885, 8.617], [2.91, 1.459, 9.2], [7.657, 3.175, 0.018], [5.345, 3.133, 2.05], [8.823, 9.038, 0.982], [3.576, 8.3, 8.153], [7.306, 5.435, 5.471], [0.429, 8.178, 5.35], [4.999, 1.614, 7.21], [6.65, 7.583, 11.187], [6.474, 10.089, 10.268], [4.529, 8.433, 3.337], [4.904, 6.156, 1.488], [8.756, 4.768, 9.626], [7.169, 1.392, 3.592], [6.139, 0.889, 1.13], [7.109, 7.346, 2.648], [6.189, 7.98, 8.607], [10.37, 8.201, 2.904], [4.042, 7.696, 10.835], [8.537, 8.454, 9.605], [5.059, 2.573, 10.483], [4.491, 11.237, 2.971], [1.34, 8.218, 10.387], [9.749, 6.186, 4.939], [0.714, 6.017, 3.316], [2.863, 4.367, 3.214], [9.411, 2.204, 9.545], [7.899, 10.842, 5.567]], "Si": [[11.336, 9.194, 6.493], [1.269, 4.519, 3.236], [9.563, 9.289, 8.706], [9.629, 5.193, 8.303], [5.007, 8.018, 7.508], [8.183, 3.229, 9.833], [9.164, 11.171, 6.531], [6.94, 8.632, 9.851], [2.709, 0.742, 10.635], [1.767, 3.436, 0.485], [4.354, 2.413, 5.972], [5.174, 6.699, 11.285], [8.469, 6.503, 5.858], [9.973, 9.5, 2.057], [5.223, 9.831, 2.94]]}}, "structure_relaxed_by_dft": {"cubic_cell_side_angstrom": 11.319, "positions_angstrom": {"Al": [[1.095, 4.978, 9.057], [0.674, 10.935, 8.659], [5.567, 10.849, 0.195], [4.208, 4.121, 10.358], [4.326, 4.569, 2.364], [2.769, 7.644, 9.587], [3.628, 5.248, 7.529], [1.945, 2.154, 7.948], [10.121, 2.233, 7.954], [7.277, 8.415, 1.375], [5.506, 1.495, 3.009], [5.597, 5.333, 5.531], [5.463, 6.977, 2.976], [1.612, 3.952, 6.007], [5.358, 2.551, 8.628], [7.887, 11.219, 3.756], [6.888, 9.309, 5.485], [10.927, 7.133, 4.114], [0.553, 9.593, 10.953], [6.165, 2.507, 0.551]], "K": [[2.027, 1.128, 3.378], [8.926, 3.378, 4.784], [10.135, 6.19, 0.298], [2.868, 7.71, 5.18]], "O": [[9.371, 1.39, 6.619], [8.748, 6.241, 7.432], [2.653, 2.391, 6.282], [10.425, 10.409, 5.872], [1.487, 10.994, 10.261], [2.495, 5.387, 6.211], [0.728, 3.647, 4.534], [7.94, 8.01, 5.697], [10.694, 10.031, 9.585], [1.073, 3.967, 10.479], [3.918, 11.172, 11.124], [5.382, 8.989, 6.278], [2.599, 5.937, 8.97], [8.743, 10.46, 7.945], [3.24, 4.206, 0.542], [1.232, 3.744, 7.779], [10.35, 8.423, 7.572], [4.905, 6.427, 6.881], [9.31, 10.689, 2.96], [0.391, 1.261, 8.081], [2.127, 1.814, 0.414], [0.843, 3.728, 1.805], [10.958, 5.86, 8.898], [7.02, 2.955, 8.708], [5.029, 5.575, 3.89], [5.378, 5.378, 10.398], [1.162, 9.915, 7.344], [9.952, 3.884, 7.388], [4.53, 1.995, 4.445], [11.252, 9.946, 1.183], [4.778, 3.975, 6.199], [5.848, 9.55, 1.42], [6.59, 9.903, 3.811], [4.049, 3.87, 8.608], [2.904, 1.456, 9.18], [7.659, 3.151, 0.029], [5.331, 3.131, 2.039], [8.798, 9.033, 0.975], [3.562, 8.296, 8.139], [7.289, 5.422, 5.461], [0.432, 8.165, 5.32], [4.992, 1.605, 7.196], [6.634, 7.573, 11.171], [6.481, 10.071, 10.239], [4.503, 8.421, 3.332], [4.886, 6.15, 1.489], [8.744, 4.76, 9.617], [7.152, 1.413, 3.595], [6.138, 0.88, 1.136], [7.085, 7.335, 2.656], [6.18, 7.956, 8.586], [10.328, 8.182, 2.896], [4.034, 7.68, 10.801], [8.532, 8.411, 9.59], [5.055, 2.559, 10.467], [4.469, 11.228, 2.959], [1.33, 8.191, 10.369], [9.738, 6.174, 4.942], [0.702, 6.009, 3.293], [2.852, 4.347, 3.217], [9.404, 2.193, 9.519], [7.876, 10.821, 5.55]], "Si": [[11.319, 9.17, 6.475], [1.258, 4.508, 3.231], [9.549, 9.259, 8.688], [9.607, 5.194, 8.291], [4.992, 8.005, 7.492], [8.178, 3.219, 9.819], [9.135, 11.147, 6.52], [6.935, 8.605, 9.829], [2.712, 0.738, 10.619], [1.769, 3.428, 0.491], [4.341, 2.409, 5.961], [5.164, 6.684, 11.262], [8.45, 6.492, 5.853], [9.948, 9.492, 2.055], [5.198, 9.818, 2.927]]}}, "run_times": ["melt and quench on the learned potential PET-MAD-S 1.6 (with VASP's single points, to correct its pressure), 6 runs (101 to 104 atoms): 5,932 to 6,750 s each on 4 vCPUs (AMD EPYC).", "r²SCAN+rVV10 relaxation in VASP, 6 runs (101 to 104 atoms): 193 to 477 s each on 16 vCPUs (AMD EPYC, Intel Xeon).", "r²SCAN response to a field in VASP, 4 runs (101 to 104 atoms): 708 to 1,180 s each on 16 vCPUs (AMD EPYC, Intel Xeon).", "r²SCAN+rVV10 force constants in VASP, 4 runs (101 to 104 atoms): 674 to 743 s each on 16 vCPUs (AMD EPYC).", "r²SCAN+rVV10 elastic constants in VASP, 6 runs (101 to 104 atoms): 745 to 1,113 s each on 16 vCPUs (AMD EPYC, Intel Xeon).", "HSE06 levels in VASP, 4 runs (101 to 104 atoms): 134 to 167 s each on 16 vCPUs (AMD EPYC, Intel Xeon).", "r²SCAN optical spectrum in VASP, 4 runs (101 to 104 atoms): 365 to 860 s each on 16 vCPUs (AMD EPYC, Intel Xeon).", "r²SCAN response to a field in VASP (again, by damped steps, as the Born charges had missed their sum rule) (101 atoms): 2,609 s on 16 vCPUs (AMD EPYC)."]}